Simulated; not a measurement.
{"material": "amorphous SiO₂/largely crystalline HfO₂ with an oxide layer of 50% Ce and 50% Zr", "family": "dipole layers between amorphous silica and largely crystalline hafnia", "design": {"dopant": "Ce", "codopant": "Zr", "share": 50}, "added_cations_1e14_per_cm2": {"Ce": 3.63, "Zr": 3.63}, "method": "Learned potentials made this structure. NEP89 quenched the two films, and PET-MAD relaxed them, and then, with every mass set to 25 u, melted the middle of the stack at 5000 K, held it at 3200 K for 4.5 ps, cooled it to 1400 K in 9 ps and then to 100 K, and relaxed it. r²SCAN at 500 eV (PAW, Γ point, dipole correction) then relaxed it for up to 12 steps, towards 0.12 eV/Å. Atoms tagged 0 stayed where the potentials put them, and those tagged 2 moved as one body. The undoped stacks' and crystalline oxides' values were calculated beforehand in the DFT code, with the same PAW files. A threshold shift is the vacuum step of a blank, which is the same stack with a layer of HfO₂, less this stack's.", "check_against_measurements": "This method missed its check: for six elements, differences between mean shifts were 0.32 V off, where 0.25 was allowed and predicting no change gives 0.44. That supports a large change's direction, and not its size. The other quantities are unchecked. No measured shift was compared for Ce. No measured shift was compared for Zr.", "limits": "There is no silicon channel, gate metal or fixed charge, and the layer was put at the interface by hand. The potentials have no explicit long-range electrostatics. PET-MAD's energies favour large dipoles more than r²SCAN's do, so it probably exaggerates differences between layers. The slab's free faces can set its gap. The melt's height is fixed by an assumed volume for each oxide, which the added thickness mostly repeats.", "note": "This is one small glass. Its step scatters from glass to glass by 0.6 to 1.2 V, depending on the layer, so only the mean of many is a prediction. A state's shares are as the DFT code divides it among the atoms, and another division would give other shares.", "zero_of_the_shifts": "The blank only adds HfO₂ to HfO₂, which should shift nothing, yet its vacuum step lies 0.26 ± 0.05 V from that of the stack with no layer, for an unknown cause. So the zero of these shifts is unsure by about that much, and those from the blank were mostly more negative than the measured ones.", "threshold_shift_of_all_cells_V": {"mean": -0.404, "standard_error": 0.06, "cells": 124, "mean_from_the_stack_with_no_layer": -0.144}, "r2SCAN": {"vacuum_step_hafnia_less_silica_eV": -1.795, "slab_gap_eV": 1.813, "highest_filled_state_shares": {"O": 0.91, "Si": 0.03, "Hf": 0.0, "Zr": 0.01, "Ce": 0.05}, "lowest_empty_state_shares": {"O": 0.04, "Si": 0.0, "Hf": 0.0, "Zr": 0.0, "Ce": 0.96}, "threshold_shift_V": 0.457, "largest_force_left_eV_per_angstrom": 0.072, "dopants": {"Ce": {"effective_coordination_number": 5.25, "oxygen_bond_angstrom": 2.249, "share_of_its_oxygens_on_Si": 0.55, "share_of_its_oxygens_on_Hf": 0.32}, "Zr": {"effective_coordination_number": 5.14, "oxygen_bond_angstrom": 2.069, "share_of_its_oxygens_on_Si": 0.4, "share_of_its_oxygens_on_Hf": 0.5}}, "Si_O_Si_bridges": 42, "oxygens_on_one_Si": 13, "O_O_bonds": 0}, "structure_from_the_learned_potentials": {"cell_angstrom": [10.5, 10.5, 30.0], "elements": "O Si O O O O Si O O O Si O O O Si O O Si O Si O Si O O O Si O Si Si O Si Si O O O O Si O O O O O Si O O O O O Si Si Si Si O O O O O O O O Si O O Si Si Si O O Si O Si O Hf O O O Hf Hf Hf O O O Hf Hf O O O Hf Hf O O Hf O O O O Hf O O Hf Hf Hf O O O O O O Hf O Hf O O O O O Hf O Hf Hf O Hf O Hf O O O O O O Hf O Hf O O O O O Hf Hf O O O O O O O Zr O O Zr Zr O O O Zr Ce O O O O Ce O O Ce Ce O O", "tags": "101011110110010110111010100010111101110000100001001010100100000101101100222222211122122112121111122112221122211121212121212121212211221212111211111111111111111111111111", "positions_angstrom": [[9.206, 10.393, 13.53], [9.276, 6.598, 9.09], [6.622, 0.426, 13.24], [2.996, 5.014, 5.373], [1.999, 0.031, 13.914], [8.298, 7.736, 12.834], [0.047, 4.811, 12.972], [0.381, 4.209, 16.254], [1.563, 6.036, 7.104], [8.503, 6.638, 10.541], [8.165, 1.017, 13.038], [9.256, 2.443, 7.658], [2.486, 1.594, 9.097], [4.419, 1.206, 13.516], [8.118, 1.306, 7.546], [8.385, 1.3, 11.44], [3.927, 6.647, 11.999], [5.619, 5.34, 8.644], [2.072, 10.355, 11.296], [3.078, 0.508, 10.169], [9.189, 5.054, 13.807], [3.418, 9.474, 7.627], [4.07, 4.129, 12.483], [8.483, 7.932, 8.572], [3.98, 1.423, 11.182], [4.455, 5.193, 6.076], [5.246, 6.572, 5.714], [1.819, 4.564, 6.44], [5.404, 1.152, 12.132], [4.248, 5.209, 7.734], [2.426, 9.527, 12.67], [1.198, 3.966, 10.432], [8.198, 2.311, 14.018], [0.068, 4.753, 11.342], [0.328, 7.123, 9.036], [8.108, 9.387, 10.578], [1.305, 7.318, 14.052], [2.552, 4.898, 10.424], [0.644, 3.569, 8.945], [4.739, 2.2, 7.79], [10.146, 8.079, 6.662], [4.772, 8.794, 7.051], [7.777, 7.943, 11.312], [6.522, 4.073, 8.125], [7.016, 1.912, 6.512], [3.622, 9.763, 9.23], [6.17, 6.789, 8.172], [5.988, 0.277, 10.873], [5.922, 2.996, 7.034], [5.887, 7.631, 6.798], [7.505, 0.411, 10.384], [8.675, 8.676, 7.146], [0.786, 9.573, 17.08], [8.685, 10.321, 7.195], [1.55, 2.645, 11.276], [0.257, 4.085, 6.337], [2.465, 3.141, 6.962], [6.09, 2.661, 12.15], [2.119, 8.528, 7.48], [7.323, 1.287, 8.961], [10.026, 3.853, 7.791], [3.101, 0.407, 6.894], [5.366, 3.873, 5.774], [4.96, 7.766, 12.603], [0.922, 7.451, 7.543], [5.613, 3.833, 13.152], [6.463, 5.169, 13.06], [9.201, 5.213, 8.191], [3.918, 5.235, 11.237], [5.176, 5.202, 10.188], [3.167, 1.871, 7.642], [7.318, 8.254, 6.308], [9.705, 2.427, 23.097], [8.35, 9.431, 24.558], [3.1, 5.927, 24.568], [8.35, 5.926, 24.559], [9.718, 5.926, 23.091], [7.049, 4.174, 24.197], [9.718, 9.428, 23.089], [7.63, 5.828, 19.25], [7.503, 0.16, 15.922], [9.307, 9.403, 20.863], [1.803, 7.676, 24.198], [7.055, 7.677, 24.189], [4.516, 3.824, 18.72], [8.292, 0.691, 22.608], [5.9, 2.429, 24.626], [8.429, 0.822, 20.466], [8.374, 7.522, 20.422], [3.042, 4.169, 22.617], [4.269, 0.607, 18.973], [1.796, 0.679, 24.205], [8.891, 8.118, 18.508], [4.155, 9.41, 20.994], [1.794, 4.214, 18.847], [6.533, 8.095, 20.254], [5.412, 9.281, 19.187], [0.648, 2.427, 24.627], [5.571, 4.174, 22.813], [3.199, 4.076, 20.274], [5.619, 2.133, 19.153], [4.466, 5.927, 23.095], [0.322, 4.174, 22.814], [5.91, 5.932, 24.617], [7.284, 5.267, 16.099], [9.641, 2.46, 20.977], [3.054, 7.679, 22.613], [5.57, 0.681, 22.813], [4.454, 2.428, 23.104], [1.871, 2.379, 20.612], [3.02, 0.701, 20.556], [3.651, 5.964, 20.804], [5.911, 9.425, 24.619], [6.798, 0.32, 19.442], [5.581, 7.678, 22.801], [3.852, 10.112, 16.136], [7.049, 0.68, 24.196], [7.192, 2.688, 20.257], [4.465, 9.429, 23.097], [0.146, 9.187, 18.93], [3.092, 2.43, 24.586], [2.764, 7.784, 20.391], [8.293, 4.168, 22.609], [8.48, 4.279, 20.266], [0.659, 5.93, 24.622], [1.663, 9.871, 20.137], [3.099, 9.43, 24.569], [9.848, 0.71, 19.028], [0.322, 0.681, 22.814], [3.041, 0.691, 22.618], [2.148, 3.768, 16.837], [3.712, 8.166, 18.672], [1.797, 4.174, 24.204], [8.342, 2.429, 24.577], [0.996, 7.501, 19.631], [0.332, 7.678, 22.804], [5.473, 3.386, 14.725], [8.305, 7.679, 22.604], [0.44, 2.485, 19.188], [7.327, 6.94, 17.456], [9.506, 3.737, 18.724], [0.658, 9.424, 24.62], [4.402, 2.423, 20.935], [6.039, 2.42, 17.196], [8.008, 7.711, 15.726], [5.422, 6.258, 17.422], [1.745, 1.821, 17.737], [9.733, 2.996, 15.132], [6.145, 7.87, 11.48], [6.09, 8.641, 17.415], [1.985, 0.487, 16.113], [7.62, 6.399, 14.155], [2.573, 7.511, 15.055], [2.63, 2.346, 15.373], [1.521, 8.215, 12.718], [5.468, 4.353, 16.611], [4.168, 7.75, 16.351], [3.585, 4.969, 16.205], [4.016, 9.121, 12.652], [10.471, 1.261, 15.622], [9.465, 5.898, 21.047], [2.487, 2.191, 13.077], [5.537, 7.486, 14.118], [0.008, 7.841, 14.822], [9.34, 9.506, 15.416], [5.748, 0.912, 15.405], [0.465, 3.311, 13.559], [1.207, 5.798, 13.506]]}, "structure_after_r2SCAN": {"cell_angstrom": [10.5, 10.5, 30.0], "elements": "O Si O O O O Si O O O Si O O O Si O O Si O Si O Si O O O Si O Si Si O Si Si O O O O Si O O O O O Si O O O O O Si Si Si Si O O O O O O O O Si O O Si Si Si O O Si O Si O Hf O O O Hf Hf Hf O O O Hf Hf O O O Hf Hf O O Hf O O O O Hf O O Hf Hf Hf O O O O O O Hf O Hf O O O O O Hf O Hf Hf O Hf O Hf O O O O O O Hf O Hf O O O O O Hf Hf O O O O O O O Zr O O Zr Zr O O O Zr Ce O O O O Ce O O Ce Ce O O", "tags": "101011110110010110111010100010111101110000100001001010100100000101101100222222211122122112121111122112221122211121212121212121212211221212111211111111111111111111111111", "positions_angstrom": [[9.38, 10.484, 13.377], [9.276, 6.598, 9.09], [6.757, 0.491, 13.185], [2.996, 5.014, 5.373], [2.023, -0.025, 13.879], [8.335, 7.814, 12.802], [0.115, 4.738, 12.916], [0.626, 4.208, 16.089], [1.563, 6.036, 7.104], [8.509, 6.64, 10.54], [8.293, 1.093, 12.948], [9.256, 2.443, 7.658], [2.486, 1.594, 9.097], [4.5, 1.134, 13.442], [8.118, 1.306, 7.546], [8.435, 1.345, 11.344], [3.933, 6.645, 11.96], [5.619, 5.34, 8.644], [2.1, 10.41, 11.294], [3.107, 0.522, 10.15], [9.285, 5.06, 13.757], [3.418, 9.474, 7.627], [4.098, 4.119, 12.427], [8.483, 7.932, 8.572], [4.045, 1.437, 11.119], [4.455, 5.193, 6.076], [5.246, 6.572, 5.714], [1.819, 4.564, 6.44], [5.467, 1.156, 12.068], [4.248, 5.209, 7.734], [2.434, 9.498, 12.612], [1.215, 3.972, 10.401], [8.355, 2.391, 13.902], [0.041, 4.694, 11.293], [0.328, 7.123, 9.036], [8.162, 9.397, 10.543], [1.332, 7.247, 13.89], [2.544, 4.93, 10.39], [0.644, 3.569, 8.945], [4.739, 2.2, 7.79], [10.146, 8.079, 6.662], [4.772, 8.794, 7.051], [7.805, 7.969, 11.277], [6.522, 4.073, 8.125], [7.016, 1.912, 6.512], [3.622, 9.763, 9.23], [6.17, 6.789, 8.172], [6.034, 0.222, 10.862], [5.922, 2.996, 7.034], [5.887, 7.631, 6.798], [7.543, 0.406, 10.351], [8.675, 8.676, 7.146], [0.862, 9.511, 16.866], [8.685, 10.321, 7.195], [1.617, 2.669, 11.248], [0.257, 4.085, 6.337], [2.465, 3.141, 6.962], [6.132, 2.669, 12.041], [2.119, 8.528, 7.48], [7.323, 1.287, 8.961], [10.026, 3.853, 7.791], [3.101, 0.407, 6.894], [5.366, 3.873, 5.774], [4.973, 7.757, 12.541], [0.922, 7.451, 7.543], [5.663, 3.841, 13.037], [6.508, 5.184, 12.964], [9.201, 5.213, 8.191], [3.913, 5.236, 11.2], [5.184, 5.19, 10.183], [3.167, 1.871, 7.642], [7.318, 8.254, 6.308], [9.771, 2.414, 22.821], [8.416, 9.418, 24.281], [3.165, 5.913, 24.291], [8.415, 5.913, 24.283], [9.784, 5.912, 22.814], [7.114, 4.161, 23.92], [9.783, 9.415, 22.812], [7.702, 5.778, 19.012], [7.655, 0.159, 15.758], [9.369, 9.377, 20.607], [1.869, 7.663, 23.921], [7.12, 7.664, 23.912], [4.456, 3.732, 18.4], [8.357, 0.678, 22.331], [5.966, 2.416, 24.349], [8.501, 0.805, 20.194], [8.441, 7.483, 20.182], [3.107, 4.156, 22.34], [4.343, 0.596, 18.698], [1.861, 0.666, 23.928], [8.978, 8.09, 18.282], [4.244, 9.406, 20.723], [1.796, 4.224, 18.684], [6.599, 8.01, 19.896], [5.466, 9.272, 18.927], [0.713, 2.414, 24.35], [5.636, 4.161, 22.536], [3.233, 4.055, 20.05], [5.688, 2.108, 18.928], [4.531, 5.914, 22.818], [0.388, 4.161, 22.538], [5.976, 5.919, 24.341], [7.376, 5.267, 15.947], [9.72, 2.45, 20.704], [3.12, 7.666, 22.337], [5.635, 0.668, 22.536], [4.519, 2.415, 22.828], [1.926, 2.351, 20.405], [3.073, 0.685, 20.273], [3.737, 5.942, 20.541], [5.977, 9.412, 24.342], [6.853, 0.305, 19.21], [5.646, 7.665, 22.524], [3.941, 10.064, 15.982], [7.114, 0.666, 23.92], [7.265, 2.674, 20.013], [4.531, 9.415, 22.82], [0.221, 9.138, 18.706], [3.157, 2.417, 24.309], [2.835, 7.764, 20.133], [8.358, 4.155, 22.332], [8.563, 4.246, 19.976], [0.724, 5.917, 24.345], [1.733, 9.821, 19.924], [3.165, 9.417, 24.292], [9.925, 0.675, 18.78], [0.387, 0.668, 22.537], [3.106, 0.677, 22.342], [2.354, 3.746, 16.721], [3.774, 8.151, 18.424], [1.862, 4.161, 23.927], [8.408, 2.416, 24.3], [1.082, 7.449, 19.368], [0.398, 7.664, 22.528], [5.556, 3.347, 14.589], [8.371, 7.666, 22.327], [0.503, 2.459, 18.958], [7.37, 6.971, 17.283], [9.515, 3.63, 18.392], [0.723, 9.411, 24.344], [4.47, 2.41, 20.669], [6.189, 2.419, 17.009], [8.045, 7.73, 15.568], [5.491, 6.246, 17.254], [1.905, 1.762, 17.641], [9.798, 3.005, 15.17], [6.173, 7.87, 11.443], [6.129, 8.676, 17.144], [2.089, 0.448, 16.013], [7.733, 6.363, 14.044], [2.597, 7.507, 14.866], [2.802, 2.294, 15.293], [1.501, 8.203, 12.582], [5.568, 4.349, 16.427], [4.232, 7.706, 16.124], [3.698, 4.987, 15.978], [4.02, 9.1, 12.589], [10.579, 1.293, 15.566], [9.554, 5.863, 20.767], [2.538, 2.157, 13.022], [5.539, 7.485, 14.062], [0.009, 7.676, 14.67], [9.431, 9.457, 15.188], [5.834, 0.851, 15.296], [0.529, 3.263, 13.529], [1.318, 5.728, 13.341]]}, "run_times": ["melt and quench of 2 cells with the learned potential PET-MAD, 64 runs (168 atoms): 3,961 to 6,236 s each on 4 vCPUs (AMD EPYC, Intel Xeon).", "r²SCAN relaxation, 126 runs (168 atoms): 419 to 7,261 s each on 16 vCPUs (AMD EPYC, Intel Xeon).", "HSE06 single point, 4 runs (168 atoms): 572 to 2,660 s each on 16 vCPUs (AMD EPYC, Intel Xeon).", "r²SCAN relaxation, with no result as it passed its time limit: 21,604 s on 16 vCPUs (AMD EPYC)."]}